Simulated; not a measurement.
{"material": "amorphous Sn₇₉In₂₁ oxide", "family": "amorphous oxide semiconductors", "design": {"base": "Sn", "second": "In", "second_percent": 21, "third": null, "third_percent": 0, "fourth": null, "fourth_percent": 0}, "nominal_atomic_percent": {"In": 7.25, "O": 65.46, "Sn": 27.29}, "method": "The learned potential PET-MAD-S 1.6 cooled 6 melts of about 100 atoms (starting temperature 3300 to 3800 K) at 75 to 230 K/ps, with its pressure corrected to DFT's, to 45% of their starting temperature, and then to 300 K in a few ps. r²SCAN+rVV10 then relaxed each glass's atoms and volume at 0 K. Springs kept the hot anions from pairing. So fast a quench leaves more disorder than a real glass has, and the composition may really crystallise or unmix. VASP then calculated the cells in r²SCAN+rVV10 at one k-point, without spin. A cell counts as relaxed if no force is over 0.15 eV/Å. A learned potential proposes how the ions follow a strain or a field, and directions in which it slides are pinned. That can leave one cell's modulus a fifth too high. The moduli are Voigt's averages, an upper bound. Neighbours are counted within 1.32 times the cation's usual distance to its three nearest anions, and their means are over the cations. The mean bond length averages each kind of bond's median. The formation energy is from the elements' crystals and molecules, whose runs had their own cutoff and k-meshes, with no correction. The electrons' responses are plain r²SCAN's. ε∞ is from our DFT code, by perturbation theory on a 3×3×3 mesh, with the cells as VASP had relaxed them. The ions' part of κ is VASP's, with Born charges from a finite field at one k-point. The spectrum is VASP's, of independent electrons on a 3×3×3 mesh, with the empty bands raised by HSE06's shift. Tauc's line is fitted where α is 30,000 to 200,000 per cm, and no gap is given where it ends well below the cells' lowest transitions. The index is at 633 nm, from our DFT code's ε∞, with that spectrum's dispersion.", "check_against_measurements": {"summary": "Against measurements on dense films and bulk glasses of oxides and oxynitrides, this method's mean error, and its root-mean-square error in a change, were: density 1% low and 5% (45 cases); Young's modulus 18% low and 21% (29 cases); index 1% high and 3% (34 cases); dielectric constant κ 3% low and 37% (76 cases); Tauc gap 13% low and 23% (31 cases, and 1 with no value). Over amorphous materials of all sorts, they were 1% high and 2% for 50 bond lengths, and 1% high and 13% for 53 coordination numbers. No formation energy or thermal conductivity was compared. Those cases had ε∞ from VASP's finite field at one k-point, so the index and κ with our DFT code's ε∞ haven't been compared with measurements.", "properties": {"density": {"bar": "met", "least_change_taken_as_resolved": "12%"}, "Young's modulus": {"bar": "missed, with an error in a change of 21% (23% among films), against a bar of 11% and 64% for predicting no change", "least_change_taken_as_resolved": "26%"}, "refractive index": {"bar": "missed, with an error in a change of 4.1% among films, against a bar of 3.5% and 19% for predicting no change", "least_change_taken_as_resolved": "7%"}, "dielectric constant κ": {"bar": "missed, with an error in a change of 37% (45% among films), against a bar of 15% and 90% for predicting no change", "least_change_taken_as_resolved": "57%"}, "mean bond length": {"bar": "missed, with an error in a change of 2.7% among films, against a bar of 2% and 22% for predicting no change", "least_change_taken_as_resolved": "4%"}, "mean coordination number": {"bar": "missed, with an error in a change of 13% (15% among films), against a bar of 10% and 69% for predicting no change", "least_change_taken_as_resolved": "17%"}}}, "density_g_per_cm3": {"mean": 6.663, "standard_error": 0.045, "cells": 6}, "youngs_modulus_gpa": {"mean": 129.059, "standard_error": 4.654, "cells": 5}, "refractive_index": {"mean": 2.161, "standard_error": 0.012, "cells": 4}, "static_dielectric_constant": {"mean": 15.748, "standard_error": 0.446, "cells": 4}, "tauc_gap_ev": {"mean": 2.129, "standard_error": 0.048, "cells": 4}, "mean_coordination": {"mean": 5.913, "standard_error": 0.058, "cells": 6}, "mean_bond_length_angstrom": {"mean": 2.09, "standard_error": 0.004, "cells": 6}, "formation_energy_ev_per_atom": {"mean": -1.75, "standard_error": 0.006, "cells": 6}, "reuss_lower_bound_on_youngs_modulus_gpa": 114.934, "neighbours": {"In": {"O": {"number": 6.136, "median_distance_angstrom": 2.187}}, "O": {"In": {"number": 0.689, "median_distance_angstrom": 2.187}, "Sn": {"number": 2.434, "median_distance_angstrom": 2.062}}, "Sn": {"O": {"number": 5.853, "median_distance_angstrom": 2.062}}}, "spectrum": {"note": "Near and below the gap it includes the defect states that so fast a quench leaves.", "photon_energy_ev": [1.1, 1.6, 2.1, 2.6, 3.1, 3.6, 4.1, 4.6, 5.1], "epsilon_2": [0.0, 0.0, 0.025, 0.15, 0.424, 0.746, 0.998, 1.27, 1.527]}, "notes_on_the_results": {"remarks": ["2 of the 6 melts showed Bragg peaks at first, and ended amorphous only when cooled again, faster.", "Cell 6 gave no elastic constants. They came out unstable, which this method's noise can cause.", "HSE06's highest filled and lowest empty levels at Γ, which may be a defect's, lie 2.22, 2.09, 1.94, 1.79 eV apart in the cells. It puts the six levels on each side of the gap 1.12 eV further apart, on average, than r²SCAN does.", "Tauc's line is fitted to the cells' mean r²SCAN spectrum of independent electrons, raised by that much, where α is 30,000 to 200,000 cm⁻¹. α first reaches 10,000 cm⁻¹ at 2.70 eV and 100,000 cm⁻¹ at 4.25 eV.", "The cells' own indices are 2.135, 2.164, 2.190, 2.156, and those cells' mean density is 6.690 g/cm³."]}, "run_times": ["melt and quench on the learned potential PET-MAD-S 1.6 (104 atoms): 4,883 s on 16 vCPUs (Intel Xeon).", "r²SCAN response to a field in our DFT code, 4 runs (96 to 101 atoms): 27 to 35 s each on one H100."]}